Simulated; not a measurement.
{"formula": "BaAg2Al", "space_group": "P6_3/mmc", "property": "electric field gradients and quadrupole couplings", "method": {"name": "r²SCAN", "program": "dft", "known_error": "In our tests on 74 crystals, 83 quadrupole couplings of various elements lay typically 10% from the measured ones, and within 25% four times in five, though small ones can be far off."}, "notes": ["The gradients are for atoms at rest. Vzz is the tensor's principal value of largest size. A coupling is the size of eQVzz/h, for the isotope's tabulated quadrupole moment Q (Stone, IAEA, INDC(NDS)-0833, 2021)."], "caution": "Some of these results are doubtful; see the notes after them.", "values": {"sites": {"Ba": {"Vzz_1e21_V_per_m2": -12.4, "asymmetry": 0.0, "isotope": "137Ba", "quadrupole_coupling_size_MHz": 71.0, "highest_NQR_line_MHz": 35.5}, "Ag": {"Vzz_1e21_V_per_m2": 12.7, "asymmetry": 0.0}, "Al": {"Vzz_1e21_V_per_m2": 2.26, "asymmetry": 0.0, "Vzz_axis": "along c", "isotope": "27Al", "quadrupole_coupling_size_MHz": 8.0, "highest_NQR_line_MHz": 2.4}}}, "structure": {"cell": {"a": 4.621, "c": 11.636}, "sites": [["Ba", "2c", "1/3", "2/3", 0.25], ["Ag", "4f", "1/3", "2/3", 0.5411], ["Al", "2a", 0, 0, 0]], "relaxed_in": "r²SCAN", "starting_structure": "a guess, made by putting other elements into a known structure and scaling its cell"}, "ground_state": {"method": "r²SCAN", "program": "dft", "energy_above_hull_meV_per_atom": 44, "magnetic_order": "none"}, "notes_on_the_results": {"notes": ["At Al, a coarser mesh of k-points changes the gradient by 9%.", "By Löwdin's projections, Al's p orbital along the axis of Vzz holds 0.85 electrons, and the two across it 0.93 each on average. These counts move charge from anions to cations, so they compare only between sites with like neighbours, and to about 0.03 electron. In our tests an imbalance of under 0.2 electron followed the gradient poorly.", "At Ba and Ag, a coarser mesh of k-points may change the gradient by up to a quarter, or by 0.04 × 10²¹ V/m² where it is small."]}, "run_times": {"this_property": ["r²SCAN single point with electric field gradients (8 atoms, 2,100 k-points): 13 s on 16 vCPUs (Intel Xeon).", "r²SCAN single point with electric field gradients (8 atoms, 1,176 k-points): 55 s on 4 vCPUs (Intel Xeon).", "r²SCAN single point (8 atoms, 605 k-points): 35 s on 4 vCPUs (Intel Xeon).", "Together these used 9.5 vCPU-minutes."]}}